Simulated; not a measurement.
{"formula": "Li2HgGeSe4", "space_group": "I-42m", "property": "electric field gradients and quadrupole couplings", "method": {"name": "r²SCAN+rVV10", "program": "dft", "known_error": "These runs use's own PAW data, which differ from the ground state's."}, "notes": ["The gradients are for atoms at rest. Vzz is the tensor's principal value of largest size. A coupling is the size of eQVzz/h, for the isotope's tabulated quadrupole moment Q (Stone, IAEA, INDC(NDS)-0833, 2021).", "Spin–orbit coupling is left out, which can move the gradients at and beside Hg. In our tests it moved some heavy elements' by next to nothing, and Bi's in Bi₂Se₃ by over half.", "We haven't compared a gradient at Hg with measurement, so the known error doesn't cover it.", "The remaining notes are on the crystal's structure and ground state.", "The gap in r²SCAN+rVV10 is typically 20 to 30% too narrow, by our tests.", "With spin–orbit coupling a gap in r²SCAN+rVV10 is usually too narrow, so it needn't be nearer the real one than the gap without."], "caution": "Some of these results are doubtful; see the notes after them.", "structure": {"cell": {"a": 5.803, "c": 11.484}, "sites": [["Li", "4d", 0, 0.5, 0.25], ["Hg", "2a", 0, 0, 0], ["Ge", "2b", 0, 0, 0.5], ["Se", "8i", 0.2258, 0.2258, 0.3725]], "relaxed_in": "r²SCAN+rVV10", "starting_structure": "a calculated one, made by putting other elements into a structure from the Materials Project or the Crystallography Open Database and relaxing it with the learned potential PET-OMat"}, "values": {"sites": {"Li": {"Vzz_1e21_V_per_m2": -0.037, "asymmetry": 0.0, "isotope": "7Li", "quadrupole_coupling_size_MHz": 0.036, "highest_NQR_line_MHz": 0.018}, "Hg": {"Vzz_1e21_V_per_m2": 10.1, "asymmetry": 0.0, "Vzz_axis": "along c", "isotope": "201Hg", "quadrupole_coupling_size_MHz": 94.9, "highest_NQR_line_MHz": 47.4}, "Ge": {"Vzz_1e21_V_per_m2": -1.22, "asymmetry": 0.0, "isotope": "73Ge", "quadrupole_coupling_size_MHz": 5.78, "highest_NQR_line_MHz": 0.963}, "Se": {"Vzz_1e21_V_per_m2": 32.0, "asymmetry": 0.93}}}, "ground_state": {"method": "r²SCAN+rVV10", "program": "dft", "energy_above_hull_meV_per_atom": 0, "magnetic_order": "none"}, "notes_on_the_results": {"notes": ["Where the asymmetry is near 1, Vzz's sign and axis say little."]}, "run_times": {"this_property": ["r²SCAN+rVV10 single point with electric field gradients (8 atoms, 200 k-points): 62 s on 4 vCPUs (Intel Xeon)."]}}